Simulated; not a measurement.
{"formula": "YAlTeO6", "space_group": "P-31c", "property": "point defect", "of": {"defect": "Cr on Te's site"}, "method": {"name": "HSE06 supercell at one k-point, with the atoms held where r²SCAN left them after a search in PBEsol, and corrected for its size", "program": "VASP 6.6.1, with our DFT code for the band gap and the permittivities, and pydefect 0.10.1 for the correction", "known_error": "Twelve levels of V to Ni in five semiconductors, none an oxide or halide, lay 0.2 eV too near the valence band on average and up to 0.75."}, "notes": ["Charges from +4 to −4 were calculated, in a supercell of 72 atoms whose images lie 9.8 Å apart. There, at one mean-value k-point, away from Γ, VASP relaxed 42 defect structures with PBEsol, and then, with r²SCAN, the best at each charge that the defect held. A relaxation stops, often at its first step in the second functional, once it is predicted to gain under 4 meV more in the first or 8 meV in the second, and that gain is counted. One that runs out of steps may have up to 50 meV left. The size correction (after Kumagai and Oba) uses a static permittivity of 11.0 to 12.0 by axis.", "An electron that might trap itself beside it wasn't sought. Only the nearest neighbours are listed, so longer bonds may be left out.", "The remaining notes are on the crystal's structure and ground state.", "The gap in r²SCAN is typically 20 to 30% too narrow, by our tests."], "caution": "Some of these results are doubtful; see the notes after them.", "structure": {"cell": {"a": 5.017, "c": 9.79}, "sites": [["Y", "2b", 0, 0, 0], ["Al", "2c", "1/3", "2/3", 0.25], ["Te", "2d", "2/3", "1/3", 0.25], ["O", "12i", 0.002, 0.3666, 0.1421]], "relaxed_in": "r²SCAN", "starting_structure": "a calculated one from the Alexandria database"}, "values": {"host_band_gap_eV": 5.64, "stable_charges": [1, 0, -1, -2, -3, -4], "further_charges_may_be_stable": true, "transition_levels": [{"charges": "+1/0", "above_valence_band_eV": 1.34, "below_conduction_band_eV": 4.29}, {"charges": "0/-1", "above_valence_band_eV": 1.68, "below_conduction_band_eV": 3.95}, {"charges": "-1/-2", "above_valence_band_eV": 2.65, "below_conduction_band_eV": 2.99}, {"charges": "-2/-3", "above_valence_band_eV": 3.86, "below_conduction_band_eV": 1.78}, {"charges": "-3/-4", "above_valence_band_eV": 5.31, "below_conduction_band_eV": 0.33}]}, "ground_state": {"method": "r²SCAN", "program": "our DFT code", "energy_above_hull_meV_per_atom": 0, "magnetic_order": "none"}, "notes_on_the_results": {"notes": ["VASP then ran HSE06 on eight of the defect's structures and on the perfect cell, with the atoms held. Those are the states that were stable in r²SCAN or might become so, with any other spin that lay lowest in PBEsol but that neither of the two could hold, and the hybrid hasn't tested any other charge. The valence-band top is the perfect cell's highest level, moved by r²SCAN's step from its k-point to the true top, and the gap of 5.6 eV is HSE06's by our DFT code. These values leave out spin–orbit coupling, which hardly changes the ground state's gap.", "A charge of +3 or +2 isn't counted, since in r²SCAN the last carrier at +2 lies on the host, and is repelled by the defect.", "As the Fermi level rises through the gap, the defect's charge seems to go from +3 to +2, then +1, then 0, then −1, then −2, then −3, then −4. (+3/+2) isn't settled, and came out 0.05 eV above the valence-band top and 5.59 eV below the conduction-band bottom. (+2/+1) isn't settled, and came out 0.67 eV above the valence-band top and 4.97 eV below the conduction-band bottom. (+1/0) lies 1.34 eV above the valence-band top and 4.29 eV below the conduction-band bottom. (0/−1) lies 1.68 eV above the valence-band top and 3.95 eV below the conduction-band bottom. (−1/−2) lies 2.65 eV above the valence-band top and 2.99 eV below the conduction-band bottom. (−2/−3) lies 3.86 eV above the valence-band top and 1.78 eV below the conduction-band bottom. (−3/−4) lies 5.31 eV above the valence-band top and 0.33 eV below the conduction-band bottom.", "Counting from the valence-band top, the study from r²SCAN's energies, in the same gap, has (+2/+1) at 0.70 eV; (+1/0) at 1.29 eV; (0/−1) at 2.42 eV; (−1/−2) at 3.21 eV; (−2/−3) at 4.26 eV; (−3/−4) at 5.42 eV. Not all of that study's levels are settled.", "At a charge of 0, it has 6 O at 1.83 Å, where Te had 6 O at 1.92 Å. At a charge of −1, with one unpaired electron and 81% of the atoms' spin on one Cr, it has 6 O at 1.82 to 1.96 Å, where Te had 6 O at 1.92 Å. At a charge of +1, with one unpaired electron and 69% of the atoms' spin on one O and one Cr, it has 6 O at 1.71 to 2.10 Å, where Te had 6 O at 1.92 Å. At a charge of −2, with two unpaired electrons and 93% of the atoms' spin on one Cr, it has 6 O at 1.88 to 1.97 Å, where Te had 6 O at 1.92 Å. At a charge of +2, with two unpaired electrons and 72% of the atoms' spin on two O and one Cr, it has 6 O at 1.70 to 2.08 Å, where Te had 6 O at 1.92 Å, and lies 0.3 Å off the site.", "At a charge of +3, HSE06 leaves a force of 2.2 eV/Å, net of any in the perfect cell, on an atom, so that state might gain up to some tenths of an eV by relaxing.", "At a charge of −3 and −4 at least one starting structure didn't settle, or rearranged the whole cell, and is left out. Where Cr has a partly filled d or f shell, its levels are less sure, since its structures and spins come from semilocal functionals, and a hybrid too can misplace such a shell. That near the valence-band top, and at so high a charge, (+3/+2) may not lie in the gap at all, given the error of the correction for the cell's size.", "In r²SCAN another spin lay about as low at a charge of −4. The hybrid may not have been run with that spin, so such a charge may be more stable than it seems here.", "In the study in r²SCAN, but for the move of the valence-band top to HSE06's, the last hole at a charge of +1 is bound hardly more deeply, if at all, than one that traps itself in the perfect crystal, which gains 0.84 eV with its self-interaction avoided. So it may belong or pass to the host, and that charge may not be stable. In the study in r²SCAN, the last electron at a charge of −4 is bound hardly more deeply, if at all, than one that traps itself in the perfect crystal, which gains 1.05 eV with its self-interaction avoided. So it may belong or pass to the host, and that charge may not be stable. HSE06 often makes so wide a gap too narrow, by a few tenths of an eV or, in the widest, by over 2 eV, so levels may lie further from one edge or both than is given, and one just inside the true gap may be missed."]}, "run_times": {"this_property": ["Our DFT code, r²SCAN single point (18 atoms, 48 k-points): 6 s on 4 vCPUs (Intel Xeon 6975P-C).", "Our DFT code, HSE06 single point with band energies (18 atoms, 32 k-points, bands at 1 k-point): 27 s on 16 vCPUs (AMD EPYC).", "Our DFT code, r²SCAN single point with band energies (18 atoms, 108 k-points, bands at 4 k-points): 12 s on 4 vCPUs (Intel Xeon 6975P-C).", "Our DFT code, r²SCAN DFPT Γ-point phonons, permittivity and Born charges with their ground state (18 atoms, 48 k-points, further k-points of its own for the field's response): 51 s on 4 vCPUs (AMD EPYC 9R45).", "pydefect, finite-size charge corrections, 49 runs: 2 to 4 s each on 4 vCPUs, summing to 2.0 min.", "Its runs, timed or not, include those on the perfect crystal, and the semilocal search for the defect's structures."]}}